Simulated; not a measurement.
{"material": "amorphous SiO₂/largely crystalline HfO₂ with an oxide layer of 50% B and 50% Mg", "family": "dipole layers between amorphous silica and largely crystalline hafnia", "design": {"dopant": "Mg", "codopant": "B", "share": 50}, "added_cations_1e14_per_cm2": {"B": 3.63, "Mg": 3.63}, "method": "Learned potentials made this structure. NEP89 quenched the two films, and PET-MAD relaxed them, and then, with every mass set to 25 u, melted the middle of the stack at 5000 K, held it at 3200 K for 4.5 ps, cooled it to 1400 K in 9 ps and then to 100 K, and relaxed it. r²SCAN at 500 eV (PAW, Γ point, dipole correction) then relaxed it for up to 12 steps, towards 0.12 eV/Å. Atoms tagged 0 stayed where the potentials put them, and those tagged 2 moved as one body. The undoped stacks' and crystalline oxides' values were calculated beforehand in the DFT code, with the same PAW files. A threshold shift is the vacuum step of a blank, which is the same stack with a layer of HfO₂, less this stack's.", "check_against_measurements": "This method missed its check: for six elements, differences between mean shifts were 0.32 V off, where 0.25 was allowed and predicting no change gives 0.44. That supports a large change's direction, and not its size. The other quantities are unchecked.", "limits": "There is no silicon channel, gate metal or fixed charge, and the layer was put at the interface by hand. The potentials have no explicit long-range electrostatics. PET-MAD's energies favour large dipoles more than r²SCAN's do, so it probably exaggerates differences between layers. The slab's free faces can set its gap. The melt's height is fixed by an assumed volume for each oxide, which the added thickness mostly repeats.", "note": "This is one small glass. Its step scatters from glass to glass by 0.6 to 1.2 V, depending on the layer, so only the mean of many is a prediction. A state's shares are as the DFT code divides it among the atoms, and another division would give other shares.", "zero_of_the_shifts": "The blank only adds HfO₂ to HfO₂, which should shift nothing, yet its vacuum step lies 0.26 ± 0.05 V from that of the stack with no layer, for an unknown cause. So the zero of these shifts is unsure by about that much, and those from the blank were mostly more negative than the measured ones. This layer's mean shift is negative from the blank and positive from the stack with no layer, so the calculation doesn't show which way it moves a threshold.", "threshold_shift_of_all_cells_V": {"mean": -0.23, "standard_error": 0.079, "cells": 127, "mean_from_the_stack_with_no_layer": 0.039}, "r2SCAN": {"vacuum_step_hafnia_less_silica_eV": -0.495, "slab_gap_eV": 3.876, "highest_filled_state_shares": {"Si": 0.0, "O": 0.96, "Hf": 0.04, "Mg": 0.0, "B": 0.0}, "lowest_empty_state_shares": {"Si": 0.01, "O": 0.41, "Hf": 0.58, "Mg": 0.01, "B": 0.0}, "threshold_shift_V": -1.014, "largest_force_left_eV_per_angstrom": 0.11, "dopants": {"B": {"effective_coordination_number": 2.96, "oxygen_bond_angstrom": 1.369, "share_of_its_oxygens_on_Si": 0.42, "share_of_its_oxygens_on_Hf": 0.58}, "Mg": {"effective_coordination_number": 4.23, "oxygen_bond_angstrom": 2.045, "share_of_its_oxygens_on_Si": 0.53, "share_of_its_oxygens_on_Hf": 0.67}}, "Si_O_Si_bridges": 40, "oxygens_on_one_Si": 16, "O_O_bonds": 0}, "structure_from_the_learned_potentials": {"cell_angstrom": [10.5, 10.5, 28.0], "elements": "Si O O O O O O Si O Si O O Si O Si Si O O O O O O O Si O Si Si Si O Si O O Si O Si O O O Si Si O O O O O O Si Si O O O O O O Si Si O O O O O Si Si O O O O Si O Si O Si O Hf Hf O Hf Hf Hf O O Hf Hf O O Hf Hf O Hf O O O O O O O Hf O Hf Hf O O O Hf O O O O O O Hf O O Hf O O O Hf O O O Hf O O O Hf O Hf O O O O O O O Hf Hf O Hf Hf O O O O Mg O Mg B O O O O O O O B Mg Mg O O B B", "tags": "000101010101000101100110101010011100000101101001111000110010110010111110122221212221221211212122211112212211221111111222222112211121212112212111111111111111111111", "positions_angstrom": [[4.192, 7.309, 6.154], [10.113, 2.678, 6.83], [5.676, 0.878, 5.032], [4.346, 4.466, 12.06], [7.445, 2.252, 6.538], [2.337, 9.684, 10.646], [2.158, 2.069, 6.309], [3.821, 9.208, 11.099], [2.629, 6.923, 5.927], [9.75, 3.962, 15.331], [1.363, 6.406, 8.255], [2.369, 5.456, 10.487], [7.486, 5.762, 8.488], [6.693, 7.176, 8.375], [5.198, 10.013, 5.851], [8.842, 0.27, 9.629], [8.448, 8.192, 6.288], [7.769, 5.162, 9.964], [9.422, 5.356, 12.104], [10.499, 6.681, 5.887], [5.989, 3.708, 5.164], [3.798, 3.328, 9.878], [0.31, 7.102, 10.747], [3.377, 1.341, 7.104], [0.867, 0.372, 12.641], [1.363, 6.176, 6.627], [1.153, 0.251, 11.08], [5.959, 2.256, 5.914], [4.593, 0.015, 11.701], [1.162, 3.162, 6.99], [6.44, 9.789, 6.872], [8.852, 2.981, 11.042], [0.987, 5.952, 9.773], [10.38, 10.483, 10.084], [8.837, 1.728, 7.135], [5.156, 6.067, 5.795], [8.263, 9.516, 8.691], [6.666, 4.734, 7.534], [5.213, 7.354, 8.992], [7.27, 1.368, 13.985], [4.788, 8.552, 5.248], [3.618, 1.931, 13.147], [4.846, 5.91, 9.764], [4.737, 2.256, 7.014], [8.014, 0.721, 10.975], [1.644, 3.34, 8.546], [6.424, 5.077, 5.94], [4.438, 0.501, 13.221], [4.963, 3.73, 14.588], [2.465, 4.02, 13.861], [0.114, 5.35, 15.201], [8.926, 6.031, 7.805], [8.643, 1.626, 8.742], [3.774, 10.405, 6.52], [3.956, 3.576, 13.376], [9.085, 4.554, 10.735], [4.245, 7.67, 7.752], [7.83, 5.786, 5.44], [4.841, 8.544, 10.032], [1.404, 4.589, 6.304], [1.248, 6.442, 13.061], [10.359, 6.72, 12.304], [8.938, 6.659, 6.294], [8.978, 0.225, 6.522], [8.357, 4.628, 14.812], [2.813, 1.052, 8.602], [10.388, 4.742, 9.792], [2.522, 2.39, 9.508], [1.734, 1.83, 10.814], [3.864, 4.838, 10.528], [3.662, 8.175, 12.349], [8.029, 9.513, 7.08], [3.696, 9.807, 14.132], [9.524, 1.557, 22.541], [4.276, 9.39, 21.44], [0.777, 7.952, 22.965], [6.025, 1.555, 22.542], [9.628, 9.911, 15.247], [9.524, 6.806, 22.54], [5.958, 3.04, 17.802], [2.526, 8.274, 21.148], [7.774, 9.393, 21.443], [2.525, 6.803, 22.537], [4.096, 4.553, 19.263], [0.772, 5.511, 22.907], [0.775, 4.14, 21.439], [8.846, 6.552, 19.001], [7.77, 5.513, 22.914], [1.426, 2.001, 16.578], [0.344, 6.677, 18.712], [7.776, 2.706, 22.967], [6.816, 6.751, 14.85], [6.025, 3.026, 21.152], [0.816, 0.251, 15.803], [7.776, 7.955, 22.968], [4.274, 7.952, 22.966], [7.774, 4.143, 21.442], [2.042, 6.334, 16.71], [7.123, 1.59, 17.243], [9.619, 3.231, 18.79], [8.033, 9.208, 19.199], [2.525, 3.023, 21.146], [4.273, 2.702, 22.966], [6.257, 8.817, 18.285], [7.77, 0.264, 22.916], [9.513, 0.304, 20.956], [5.848, 0.148, 17.355], [8.825, 0.202, 16.918], [0.777, 2.702, 22.965], [2.52, 0.299, 20.955], [2.286, 5.305, 18.561], [8.027, 4.571, 19.217], [6.76, 6.908, 18.718], [8.937, 6.723, 15.133], [3.315, 1.546, 16.257], [8.742, 6.318, 17.11], [8.267, 1.745, 18.953], [0.776, 9.39, 21.439], [9.524, 8.278, 21.152], [6.02, 0.303, 20.956], [0.772, 0.261, 22.909], [4.275, 4.141, 21.439], [2.522, 5.549, 20.954], [0.415, 1.637, 18.35], [0.761, 4.184, 19.36], [6.025, 6.804, 22.541], [6.019, 5.552, 20.954], [5.913, 4.972, 18.568], [0.566, 9.315, 19.047], [10.469, 8.112, 15.887], [4.275, 0.261, 22.911], [7.937, 8.589, 15.561], [6.026, 8.277, 21.152], [2.946, 7.299, 18.785], [9.513, 5.553, 20.955], [2.057, 5.858, 14.73], [9.597, 0.094, 18.801], [9.525, 3.028, 21.152], [2.525, 1.554, 22.539], [1.199, 8.026, 17.482], [4.275, 5.51, 22.91], [8.525, 0.383, 13.934], [9.53, 3.464, 16.871], [2.34, 3.809, 17.125], [1.393, 2.139, 13.268], [5.812, 0.609, 14.038], [4.267, 3.343, 16.587], [3.513, 8.439, 13.682], [7.295, 2.21, 15.357], [2.968, 9.157, 17.382], [9.481, 7.63, 13.314], [5.706, 8.302, 16.388], [3.253, 7.489, 14.57], [4.498, 9.04, 19.212], [7.274, 2.27, 12.63], [6.721, 7.913, 15.57], [4.154, 10.256, 16.216], [6.391, 4.873, 15.21], [0.245, 2.759, 14.812], [5.241, 5.239, 16.796], [3.478, 8.485, 18.473], [8.044, 1.985, 11.527]]}, "structure_after_r2SCAN": {"cell_angstrom": [10.5, 10.5, 28.0], "elements": "Si O O O O O O Si O Si O O Si O Si Si O O O O O O O Si O Si Si Si O Si O O Si O Si O O O Si Si O O O O O O Si Si O O O O O O Si Si O O O O O Si Si O O O O Si O Si O Si O Hf Hf O Hf Hf Hf O O Hf Hf O O Hf Hf O Hf O O O O O O O Hf O Hf Hf O O O Hf O O O O O O Hf O O Hf O O O Hf O O O Hf O O O Hf O Hf O O O O O O O Hf Hf O Hf Hf O O O O Mg O Mg B O O O O O O O B Mg Mg O O B B", "tags": "000101010101000101100110101010011100000101101001111000110010110010111110122221212221221211212122211112212211221111111222222112211121212112212111111111111111111111", "positions_angstrom": [[4.192, 7.309, 6.154], [10.113, 2.678, 6.83], [5.676, 0.878, 5.032], [4.394, 4.488, 12.012], [7.445, 2.252, 6.538], [2.344, 9.671, 10.574], [2.158, 2.069, 6.309], [3.832, 9.222, 11.046], [2.629, 6.923, 5.927], [9.781, 3.972, 15.155], [1.363, 6.406, 8.255], [2.373, 5.452, 10.477], [7.486, 5.762, 8.488], [6.693, 7.176, 8.375], [5.198, 10.013, 5.851], [8.843, 0.27, 9.622], [8.448, 8.192, 6.288], [7.773, 5.169, 9.963], [9.436, 5.434, 12.08], [10.499, 6.681, 5.887], [5.989, 3.708, 5.164], [3.793, 3.322, 9.872], [0.32, 7.149, 10.681], [3.377, 1.341, 7.104], [0.871, 0.309, 12.594], [1.363, 6.176, 6.627], [1.153, 0.21, 11.035], [5.959, 2.256, 5.914], [4.586, 0.046, 11.621], [1.162, 3.162, 6.99], [6.44, 9.789, 6.872], [8.894, 3.008, 11.047], [0.995, 5.961, 9.768], [10.388, 10.47, 10.033], [8.837, 1.728, 7.135], [5.156, 6.067, 5.795], [8.263, 9.516, 8.691], [6.666, 4.734, 7.534], [5.213, 7.354, 8.992], [7.259, 1.392, 13.893], [4.788, 8.552, 5.248], [3.612, 1.951, 13.041], [4.84, 5.91, 9.734], [4.737, 2.256, 7.014], [8.033, 0.748, 10.96], [1.644, 3.34, 8.546], [6.424, 5.077, 5.94], [4.431, 0.525, 13.142], [4.985, 3.691, 14.506], [2.483, 4.046, 13.747], [0.121, 5.371, 15.016], [8.926, 6.031, 7.805], [8.643, 1.626, 8.742], [3.774, 10.405, 6.52], [3.972, 3.579, 13.303], [9.094, 4.586, 10.743], [4.245, 7.67, 7.752], [7.83, 5.786, 5.44], [4.871, 8.563, 10.002], [1.404, 4.589, 6.304], [1.284, 6.522, 12.972], [10.384, 6.801, 12.244], [8.938, 6.659, 6.294], [8.978, 0.225, 6.522], [8.364, 4.619, 14.698], [2.813, 1.052, 8.602], [10.398, 4.754, 9.797], [2.518, 2.388, 9.506], [1.72, 1.812, 10.804], [3.869, 4.841, 10.502], [3.68, 8.191, 12.288], [8.029, 9.513, 7.08], [3.68, 9.839, 14.04], [9.539, 1.542, 22.37], [4.291, 9.376, 21.269], [0.792, 7.936, 22.794], [6.04, 1.54, 22.371], [9.646, 9.895, 15.053], [9.539, 6.792, 22.369], [5.985, 3.029, 17.652], [2.541, 8.259, 20.977], [7.789, 9.378, 21.273], [2.54, 6.788, 22.366], [4.106, 4.532, 19.092], [0.787, 5.496, 22.736], [0.79, 4.125, 21.268], [8.855, 6.569, 18.875], [7.785, 5.498, 22.743], [1.41, 2.025, 16.427], [0.344, 6.686, 18.588], [7.791, 2.69, 22.796], [6.822, 6.738, 14.686], [6.04, 3.011, 20.981], [0.798, 0.281, 15.636], [7.791, 7.94, 22.797], [4.289, 7.937, 22.795], [7.788, 4.128, 21.271], [2.017, 6.335, 16.579], [7.12, 1.55, 17.123], [9.64, 3.225, 18.629], [8.058, 9.171, 19.027], [2.54, 3.008, 20.976], [4.288, 2.687, 22.795], [6.269, 8.791, 18.131], [7.785, 0.249, 22.745], [9.528, 0.289, 20.786], [5.836, 0.124, 17.22], [8.833, 0.18, 16.749], [0.792, 2.687, 22.794], [2.536, 0.284, 20.784], [2.296, 5.304, 18.417], [8.052, 4.565, 19.042], [6.77, 6.886, 18.56], [8.936, 6.724, 15.014], [3.294, 1.551, 16.106], [8.754, 6.333, 16.972], [8.293, 1.734, 18.793], [0.79, 9.375, 21.268], [9.539, 8.263, 20.981], [6.035, 0.288, 20.785], [0.787, 0.246, 22.738], [4.29, 4.126, 21.268], [2.537, 5.534, 20.784], [0.431, 1.628, 18.2], [0.779, 4.173, 19.198], [6.04, 6.789, 22.37], [6.034, 5.537, 20.783], [5.93, 4.958, 18.418], [0.578, 9.316, 18.901], [10.459, 8.123, 15.772], [4.29, 0.246, 22.741], [7.926, 8.587, 15.408], [6.041, 8.262, 20.982], [2.942, 7.288, 18.634], [9.528, 5.538, 20.784], [2.078, 5.872, 14.629], [9.611, 0.084, 18.626], [9.54, 3.013, 20.981], [2.54, 1.539, 22.368], [1.194, 8.032, 17.349], [4.29, 5.495, 22.74], [8.492, 0.39, 13.79], [9.673, 3.478, 16.708], [2.344, 3.828, 16.954], [1.405, 2.132, 13.107], [5.798, 0.64, 13.957], [4.27, 3.33, 16.482], [3.512, 8.466, 13.616], [7.322, 2.222, 15.263], [2.964, 9.16, 17.253], [9.518, 7.745, 13.225], [5.709, 8.271, 16.247], [3.258, 7.527, 14.513], [4.513, 9.002, 19.06], [7.234, 2.319, 12.553], [6.719, 7.899, 15.415], [4.134, 10.268, 16.118], [6.408, 4.865, 15.087], [0.247, 2.775, 14.593], [5.25, 5.246, 16.66], [3.477, 8.473, 18.328], [8.051, 2.02, 11.493]]}, "run_times": ["melt and quench of 2 cells with the learned potential PET-MAD, 64 runs (162 atoms): 2,674 to 4,575 s each on 4 vCPUs (AMD EPYC, Intel Xeon).", "r²SCAN relaxation, 128 runs (162 atoms): 99 to 1,332 s each on 16 vCPUs (AMD EPYC, Intel Xeon).", "HSE06 single point, 4 runs (162 atoms): 365 to 832 s each on 16 vCPUs (AMD EPYC, Intel Xeon)."]}